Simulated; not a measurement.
{"formula": "Sc3MgRh2", "space_group": "P4/mmm", "property": "surface energy and work function", "of": {"face": "(1 0 1)", "terminations": ["half a plane of ScMg, with Sc at 0.91 Å beneath it as cut", "half a plane of ScMg, with Sc at 0.91 Å beneath it as cut"]}, "method": {"name": "r²SCAN on a slab", "program": "dft", "known_error": "In our r²SCAN tests, work functions were 0.2 eV too low on average and up to 0.7 (37 faces of 16 crystals), and five elements' mean surface energies within 21% of measurement; compounds' are untested."}, "notes": ["The surface stress is rough: in our test on one face of a metal, it went from 0.8 to 1.9 N/m with the mesh and the thickness.", "The cut leaves half of one plane on each side, and a face that ends in a whole plane can have very different values.", "The cut breaks 22.0 Sc–Rh (2.75 to 2.82 Å), 11.0 Sc–Mg (3.19 Å), 11.0 Sc–Sc (3.17 to 3.24 Å), 5.5 Rh–Rh (3.24 Å) and 2.7 Mg–Mg (3.24 Å) bonds per nm², for the two new faces together.", "The slab's two sides end in the same planes, but their atoms may lie differently, so its energy and stress are their means, and any pair of numbers has one for each.", "The slab is bare and stoichiometric. A learned potential (PET-OMat) chose its cut and starting positions, from which r²SCAN relaxed it, with its middle held. A reconstruction may have been missed, and no other thickness was tried."], "values": {"mean_surface_energy_J_per_m2": 1.67, "work_function_eV": [3.39, 3.35], "mean_tensile_surface_stress_averaged_over_directions_N_per_m": 0.8, "outer_atoms_move_out_from_slab_middle_A": [{"Sc": -0.14, "Mg": 0.08}, {"Sc": -0.17, "Mg": 0.03}]}, "structure": {"cell": {"a": 3.241, "c": 10.76}, "sites": [["Sc", "1a", 0, 0, 0], ["Sc", "2g", 0, 0, 0.2943], ["Mg", "1d", 0.5, 0.5, 0.5], ["Rh", "2h", 0.5, 0.5, 0.1528]], "relaxed_in": "r²SCAN", "starting_structure": "a calculated one, made by putting other elements into a structure from the Materials Project or the Crystallography Open Database and relaxing it with the learned potential PET-OMat", "slab": {"atoms": 60, "thickness_A": 15.5, "surface_cell": {"a": 3.24, "b": 22.48, "gamma": 90.0}}}, "ground_state": {"method": "r²SCAN", "program": "dft", "energy_above_hull_meV_per_atom": 4, "magnetic_order": "none"}, "notes_on_the_results": {"notes": ["Another cut of this face gives 1.66 J/m², as the mean of its two sides.", "Another cut of this face gives 1.7 J/m²."]}, "run_times": {"this_property": ["The learned potential PET-OMat, first guess at the structure, which DFT may not use (6 atoms): 11 s on 4 vCPUs (AMD EPYC).", "The learned potential PET-OMat, screening and relaxations of candidate slabs, 3 runs (at most 112 atoms): from 57 s (1 face) to 5.3 min (14 faces) on 16 vCPUs, summing to 7.6 min.", "r²SCAN relaxation in a fixed cell (6 atoms, 144 k-points, cell with vacuum, 4 steps): 11 s on 4 vCPUs (AMD EPYC 9R45).", "r²SCAN relaxation in a fixed cell, 4 runs (cell with vacuum): from 84 s (30 atoms, 48 k-points, 4 steps) to 11 min (60 atoms, 24 k-points, 6 steps) on 16 vCPUs (Intel Xeon), summing to 18 min.", "r²SCAN single point, 3 runs (6 atoms): from 13 s (289 k-points, cell with vacuum) to 46 s (1,785 k-points) on 4 vCPUs, summing to 74 s.", "r²SCAN single point, 6 runs: from 28 s (12 atoms, 1,080 k-points) to 4.3 min (60 atoms, 51 k-points, cell with vacuum) on 16 vCPUs (Intel Xeon), summing to 13 min.", "Together these used 10 vCPU-hours.", "These runs were for 5 cuts of its faces together."]}}